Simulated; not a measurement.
{"formula": "Fe4PdAl5", "space_group": "P4/mmm", "property": "magnetic moments under pressure", "method": {"name": "r²SCAN, from cells of slightly less and more volume with the shape and atoms relaxed, at 0 K", "program": "dft", "known_error": "In our tests of r²SCAN on three strongly magnetic metals, the net moment's fall with pressure was within 12% of the measured one in two of them, but three times too small in YFe₂, and in 29 crystals whose d ln m/d ln V was 1 or more, another meta-GGA found no magnetic order in half, and typically differed by a factor of two in the rest."}, "notes": ["The remaining notes are on the crystal's structure and ground state.", "r²SCAN puts the magnetic metals Cr, Fe and Co too low in energy beside many of their compounds, so one that has been made can seem unstable, most of all where that element is among its competing phases.", "r²SCAN can give a metal moments that are too large, or that the real one lacks, and can choose the wrong order."], "values": {"log_moment_slope_with_log_volume": 2.24, "hydrostatic_bulk_modulus_GPa": 121}, "structure": {"cell": {"a": 2.982, "c": 14.273}, "sites": [["Fe", "2g", 0, 0, 0.2098], ["Fe", "2g", 0, 0, 0.4056], ["Pd", "1a", 0, 0, 0], ["Al", "1d", 0.5, 0.5, 0.5], ["Al", "2h", 0.5, 0.5, 0.1125], ["Al", "2h", 0.5, 0.5, 0.3038]], "relaxed_in": "r²SCAN", "starting_structure": "a calculated one from the Alexandria database"}, "ground_state": {"method": "r²SCAN", "program": "dft", "energy_above_hull_meV_per_atom": 42, "magnetic_order": "antiferromagnetic"}, "notes_on_the_results": {"notes": ["With 2% less and more volume (steps of 0.02 in ln V), and the shape and atoms relaxed, in the same magnetic order, the pressure changes by +2.53 and −2.30 GPa, which is a bulk modulus of 121 GPa. Each 1% of volume changes a by 0.41% and c by 0.19%.", "The integral of the spin density's size, which is 0.91 μB per atom, changes by −4.65% when squeezed and by +4.32% when stretched, so d ln m/d ln V is 2.24."]}, "run_times": {"this_property": ["r²SCAN relaxation in a fixed cell, 7 runs (20 atoms, 392 k-points, spin-polarised): from 16 s to 58 s (both of those: 3 steps) on 16 vCPUs, summing to 4.9 min."]}}